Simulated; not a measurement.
{"formula": "HoCrTeO6", "space_group": "P-31c", "property": "magnetic ordering temperature, exchange couplings and magnons", "method": {"name": "r²SCAN+U (U = 1 eV on Cr) fit to collinear orders' energies, with a classical Monte Carlo", "program": "Our DFT code and UppASD 6.0.2", "known_error": "On oxides and fluorides with a U it was mostly too low, and came within a quarter of the measured ordering temperature for 7 of 9 in our first test but only 1 of 11 in a second, where it gave 0.1 to 2 times the measured one, and it was far too high for a ferromagnetic iodide."}, "notes": ["These values belong to the calculated collinear order, which may well not be the real one, and another order would have others.", "The couplings are from the energies of collinear orders, with the relaxed crystal held. 10 runs were made, in cells of up to 36 atoms. The k-meshes have 24 to 48 points.", "The model leaves out anisotropy, which can hold a collinear order against a small gain.", "The Curie–Weiss temperature is much rougher than an ordering temperature, and can have the wrong sign where couplings compete.", "A coupling's neighbours are the number of such pairs that an atom of its first site has, on average.", "With the same couplings, quantum spins S would have mean-field and Curie–Weiss temperatures (S + 1)/S times as large as these classical ones.", "With a U the couplings and magnons may still be too strong. Classical spins order too low, which can hide that in the temperature.", "The values leave out spin–orbit coupling.", "The remaining notes are on the crystal's structure and ground state.", "Ho is calculated as trivalent, with its 4f electrons held in the core, so their moment and levels are left out. Its PAW file is pslibrary's, regenerated with an added f projector that was set by agreement with VASP.", "In our tests on oxides, the gap in r²SCAN with a U missed measured ones by 0.5 eV on average, and was about as often too wide as too narrow.", "The ground state's values with spin–orbit coupling are our DFT code's without it, plus the changes that VASP finds in r²SCAN+U, since our DFT code can't add it with our PAW files that hold 4f electrons in the core.", "r²SCAN+U can choose the wrong magnetic order, or give one to a crystal that really has none."], "caution": "Some of these results are doubtful; see the notes after them.", "structure": {"cell": {"a": 5.113, "c": 9.656}, "sites": [["Ho", "2b", 0, 0, 0], ["Cr", "2c", "1/3", "2/3", 0.25], ["Te", "2d", "2/3", "1/3", 0.25], ["O", "12i", 0.009, 0.3642, 0.6395]], "relaxed_in": "r²SCAN+U (U = 1 eV on Cr)", "starting_structure": "a calculated one from the Materials Project"}, "values": {"neel_temperature_without_4f_moments_K": null, "mean_field_temperature_without_4f_moments_K": null, "curie_weiss_temperature_without_4f_moments_K": -32, "model_keeps_the_order": false, "magnon_bandwidth_meV": null, "mean_spins_with_what_they_induce_μB": {"Cr": 3.0}, "chief_couplings": [{"pair": "Cr–Cr", "distance_Å": 5.11, "neighbours": 6, "spins": "67% opposed", "J_meV": -1.4}, {"pair": "Cr–Cr", "distance_Å": 5.66, "neighbours": 6, "spins": "33% opposed", "J_meV": 0.04}, {"pair": "Cr–Cr", "distance_Å": 7.63, "neighbours": 6, "spins": "opposed", "J_meV": -0.01}]}, "ground_state": {"method": "r²SCAN+U", "program": "our DFT code", "energy_above_hull_meV_per_atom": 0, "magnetic_order_without_4f_moments": "antiferromagnetic"}, "notes_on_the_results": {"notes": ["They are fitted to E = −Σ J e·e over pairs of unit vectors, so a positive J favours parallel spins. There are 3 couplings, out to 7.6 Å, which take in those of longer bonds. The fit misses the energies by 0.00 meV per spin, where those energies span 5.8 meV per spin. The 4f spins of Ho are left out, since those electrons are held in the core. So these results are for the other spins alone. In the real crystal the 4f spins couple to those, which can change the order, its temperature and its magnons, most where the other spins' own couplings are weak.", "All of one atom's couplings add up to: Cr +2.92 meV. In such a sum each counts as positive where it favours this order. In the model, parallel spins lie 5.5 meV per spin above this order, with the structure held.", "Cooled in UppASD, the model ends in a spiral or canted state, 0.63 meV per spin below this order. That gain is 30.3% of the cooled state's energy. In that state the Cr–Cr pairs at 5.11 Å that are parallel in this order have a mean cosine of −0.50, and the Cr–Cr pairs at 5.11 Å that are opposed in this order have a mean cosine of −0.50.", "In a classical Monte Carlo (UppASD) the cooled state orders at 2.6 K, against 16 K in mean field. Since that state isn't the collinear order that was calculated, neither of its temperatures is given as a value. In two directions or three the order has next to no stiffness against a slow twist, since its couplings are weak there, or cancel. The Monte Carlo's figure then rests on what little holds the order together, and on the shape of the sample that was simulated, so it isn't given as a value. Whether and where the real crystal orders would also depend on quantum fluctuations and on the anisotropy, which is left out.", "The remaining notes are on the crystal's structure and ground state.", "Learned potentials relaxed some other structures of this formula and put them higher, and DFT didn't calculate them, so one may still be lower."]}, "run_times": {"this_property": ["Our DFT code, r²SCAN+U single point, 8 runs (36 atoms, spin-polarised): from 9 s (48 k-points) to 29 s (24 k-points) on 16 vCPUs (AMD EPYC), summing to 2.2 min.", "Our DFT code, r²SCAN+U single point, 2 runs (18 atoms, 48 k-points, spin-polarised): 13 to 27 s each on 4 vCPUs (AMD EPYC).", "UppASD, classical Heisenberg Monte Carlo temperature scan with the model's ground state (4 spins and 36 couplings per cell, supercells of some thousands of spins): 46 s on 16 vCPUs (AMD EPYC).", "Together these used 51 vCPU-minutes."]}}